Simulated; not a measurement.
{"property": "adsorption energy", "adsorbate": "tBuSH", "adsorbate_name": "tert-butanethiol", "adsorbate_formula": "C4H10S", "surface": "bare Cu(111)", "series": ["Adsorption of H2S and the thiols, RSH, on bare Cu(111), changing the group R"], "definition": "The energy of the slab with one adsorbate, less those of the relaxed clean slab and the free adsorbate, so that a negative one means binding. It has no zero-point, thermal or spin–orbit term.", "method": "Plane-wave PAW DFT, with a dipole correction and Gaussian smearing of 0.2 eV, extrapolated to none. r²SCAN+rVV10 relaxed the slabs at a cutoff of 570 eV with a shifted 2×2 mesh, and their energies are single points with a shifted 4×4 mesh. rev-vdW-DF2 and vdW-DF2 each relaxed the lowest structure and its references again, with no search of its own (so a looser form may be lower in it) and with the slab scaled to its own lattice, at 510 eV (570 for vdW-DF2). The free adsorbate is in a box, at Γ with 0.01 eV of smearing, relaxed from a conformer that the learned potential OrbMol chose. The DFT code's cutoffs are the middle of a smooth edge, and its single points have its search for lower electronic states. The slab's runs have no spin.", "slab": "The slab was cut from the bulk crystal, with 4 atomic layers. The lowest 2 are held at the bulk's places. Its cell has 64 Cu, and one adsorbate on one side, which is 1.14 per nm².", "search": "The learned potential PET-MAD with D3 and another learned potential proposed poses from 240 starts and 48 further moves. DFT took a few steps in 10 trials, and went on to relax 3. The search was for the whole molecule, and didn't look for its reactions, whose products may lie much lower. Starts were put in contact, so a barrier may lie between the gas and a structure here.", "known_errors": "Against 16 measured energies of NH₃ and small organic molecules on Cu, Ag, Au and Pt, r²SCAN+rVV10 failed our check. It missed them by 0.22 eV on average (31% of their mean), always binding too strongly, and changes between like cases by 0.22 eV (42%). The other methods' errors in the energies were 11% in rev-vdW-DF2, 34% in vdW-DF2 and 55% in RPBE (4 cases). Against the RPA on its own structures, on Cu, Ru, Mo and TiN, r²SCAN+rVV10 bound molecules more strongly by 0.42 eV on average (44%, in 38 cases), and atoms and radicals by 0.45 eV (12%, in 17). rev-vdW-DF2 did so by 21% and 13%. In 70 random cases, two searches that were at least as thorough as this one differed by over 0.05 eV in five (by up to 1.2 eV, or about 50%), and in a sixth only one of them found a minimum with the molecule whole. So a lower structure is missed in a few per cent or more. In 25 cases, 1.3 to 2 times the area moved the energy by 0.02 eV on average (1%), and 0.19 at most. On ten metallic faces two more held layers moved CO's and O's energies by 0.06 eV on average (2%), and by 0.13 at most.", "adsorption_energy_eV": {"r²SCAN+rVV10": -1.02, "rev-vdW-DF2": -0.83, "vdW-DF2": -0.53}, "agreement": "The 3 functionals agree on the sign. They span 0.49 eV, or 48% of r²SCAN+rVV10's value.", "log10_of_the_desorption_rate_per_s": {"about": "Only an estimate, which takes the binding energy for the barrier. Its prefactor of 1e16 per second is assumed, and could be off by two or three powers of ten. Each 0.1 eV of error in the energy is about another, and r²SCAN+rVV10 mostly binds too strongly, so the true rate is probably higher, and may lie outside the range. A reaction may come first.", "150 °C": {"r²SCAN+rVV10": 4, "range_over_the_functionals": [4, 10]}, "300 °C": {"r²SCAN+rVV10": 7, "range_over_the_functionals": [7, 11]}}, "in_r²SCAN+rVV10": {"geometry": {"about": "A bond here is a distance within 0.4 Å of the sum of two covalent radii, or 0.3 Å with H.", "binding": "Its S is bonded to 1 Cu of the surface.", "bonds_to_the_surface": {"adsorbate S (which had bonds to 1 C and 1 H) to surface Cu": {"ang": [2.3], "bond_index_ICOBI": [0.23]}}, "height_of_its_lowest_S_over_the_outermost_Cu_ang": 2.37, "its_most_changed_bonds_free_and_adsorbed_ang": {"S–C": [[1.848, 1.882]]}, "angles_free_and_adsorbed_deg": {"at its bonded S": [[96.6], [96.3]]}, "largest_move_in_the_slab_but_for_H_ang": {"Cu": 0.13}, "shortest_distance_to_its_periodic_images_ang": 5.78}, "parts_of_the_energy_eV": {"straining_the_slab": 0.06, "straining_the_adsorbate": 0.03, "between_its_periodic_images_without_the_slab": 0.0, "joining_the_two_in_those_shapes": -1.11}, "rVV10's_term_within_the_whole_eV": -0.44, "bader_charges_e": {"net_on_the_adsorbate's_atoms": 0.06, "at_its_closest_bonds_before_and_after": {"adsorbate S (which had bonds to 1 C and 1 H)": [-0.03, -0.05], "surface Cu": [-0.03, 0.09]}}, "dipole_of_the_free_adsorbate_debye": 1.77, "work_function_clean_and_covered_eV": [4.93, 3.56], "d_band_centre_of_the_clean_site_from_the_fermi_level_eV": {"Cu": -2.6}, "structure": {"about": "In Å, from the slab's nearest atom, with z along the outward normal.", "cell_ang": [[10.07, 0.0, 0.0], [-5.035, 8.721, 0.0], [0.0, 0.0, 27.0]], "adsorbate": ["C -1.39 1.63 3.34", "C -0.06 0.90 3.49", "C 1.11 1.82 3.21", "C 0.05 0.25 4.86", "S -0.11 -0.51 2.24", "H -2.24 0.97 3.49", "H -1.48 2.09 2.34", "H -1.44 2.44 4.08", "H 2.07 1.29 3.25", "H 1.13 2.62 3.95", "H 1.02 2.29 2.22", "H -0.78 -0.43 5.05", "H 0.99 -0.31 4.96", "H 0.05 1.03 5.63", "H 1.13 -0.97 2.50"], "nearest_atoms_of_the_slab": ["Cu 0.00 0.00 0.00", "Cu 1.26 2.19 -0.15", "Cu -1.27 2.19 -0.14", "Cu 1.27 -2.21 -0.16", "Cu 2.54 -0.01 -0.15", "Cu -1.28 -2.21 -0.14", "Cu -0.01 4.36 -0.13", "Cu -3.79 2.18 -0.13", "Cu -2.55 0.00 -0.15", "Cu 2.51 4.36 -0.13", "Cu -2.52 4.35 -0.13", "Cu 3.77 2.17 -0.13"]}}, "as_the_other_functionals_relaxed_it": {"rev-vdW-DF2": {"lattice_longer_by_percent": 1.3, "bond_from_its_S_to_Cu_ang": 2.34}, "vdW-DF2": {"lattice_longer_by_percent": 5.4, "bond_from_its_S_to_Cu_ang": 2.59}}, "orbital_levels_from_the_vacuum_eV": {"about": "An empty level within 1.2 eV of the vacuum is left out.", "r²SCAN+rVV10": {"free_adsorbate": {"highest_filled": -5.72}}}, "runs_below": "They are those on the slab with its adsorbate, and any that ran out of memory. The references' had like inputs, and are left out with their warnings. The first steps were stopped after six on purpose, which the DFT code can call a failure.", "run_times": ["relaxations with a learned potential, and not DFT (79 atoms): 28 s on one shared H100.", "search for poses with the learned potential PET-MAD-S 1.6.0 and D3 (79 atoms): 796 s on 16 vCPUs (Intel Xeon).", "r²SCAN+rVV10 first steps from several poses in the DFT code, 3 runs (79 atoms): 735 to 1,369 s each on 8 vCPUs (AMD EPYC, Intel Xeon).", "r²SCAN+rVV10 relaxation, 3 runs (79 atoms): 145 to 1,539 s each on 8 vCPUs (AMD EPYC, Intel Xeon).", "r²SCAN+rVV10 single point (79 atoms): 427 s on 16 vCPUs (AMD EPYC).", "rev-vdW-DF2 relaxation (79 atoms): 715 s on 8 vCPUs (AMD EPYC).", "rev-vdW-DF2 single point (79 atoms): 71 s on 16 vCPUs (AMD EPYC).", "vdW-DF2 relaxation (79 atoms): 1,109 s on 8 vCPUs (AMD EPYC).", "vdW-DF2 single point (79 atoms): 123 s on 16 vCPUs (AMD EPYC)."]}